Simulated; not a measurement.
{"formula": "TiCrRhAl", "space_group": "F-43m", "property": "plasma frequency and Fermi velocity", "method": {"name": "r²SCAN", "program": "The DFT code and BoltzTraP2 26.3.1", "known_error": "In our tests on 28 metals, its plasma frequencies missed the measured ones by 13% in the median and were mostly too high, most of all in the magnets Fe and FeSn, at 1.7 and 2.6 times the measured."}, "notes": ["BoltzTraP2 interpolated the bands from 213 irreducible k-points. The sums over the Fermi surface are at 300 K, without spin–orbit coupling, averaged over magnetic domains. The plasma frequency is Drude's, unscreened. All electrons are taken to have one mean free path λ, which isn't calculated. Correlations that make electrons heavier are left out.", "These are the figures of the magnetic order that is given, and can change much with that order.", "The remaining notes are on the crystal's structure and ground state.", "r²SCAN puts the magnetic metals Cr, Fe and Co too low in energy beside many of their compounds, so one that has been made can seem unstable, most of all where that element is among its competing phases.", "r²SCAN can give a metal moments that are too large, or that the real one lacks, and can choose the wrong order."], "caution": "The crystal's structure or ground state is in some doubt; see the notes after the results.", "structure": {"cell": {"a": 6.079}, "sites": [["Ti", "4a", 0, 0, 0], ["Cr", "4c", 0.25, 0.25, 0.25], ["Rh", "4d", 0.75, 0.75, 0.75], ["Al", "4b", 0.5, 0.5, 0.5]], "relaxed_in": "r²SCAN", "starting_structure": "a calculated one from the Open Quantum Materials Database"}, "values": {"plasma_frequency_eV": 1.28, "rms_fermi_velocity_1e5_m_per_s": 1.05, "resistivity_times_mean_free_path_1e-16_ohm_m2": 34.0, "spin_polarisation_of_current_percent": -94}, "ground_state": {"method": "r²SCAN", "program": "dft", "energy_above_hull_meV_per_atom": 80, "magnetic_order": "ferromagnetic", "kind_of_order_is_decided_in_this_method": false}, "notes_on_the_results": {"notes": ["The mean plasma frequency is 0.21 eV for the majority spin and 1.26 eV for the minority spin, which add in squares. In these sums the two spins have 0.01 and 0.79 states per eV and atom, with root-mean-square velocities of 1.62 and 1.04 × 10⁵ m/s. With one relaxation time, the current's spin polarisation is 94%, in favour of the minority spin.", "The remaining notes are on the crystal's structure and ground state.", "The magnetic order is undecided, since the lowest states are too close to rank with confidence.", "A distortion to a lower symmetry shifts atoms by up to 0.06 Å, which is averaged out in the structure that is given."]}, "run_times": {"this_property": ["r²SCAN single point with band energies, 3 runs (8 atoms, 864 k-points, spin-polarised): from 18 s (bands at 98 k-points) to 33 s (bands at 320 k-points) on 16 vCPUs (AMD EPYC), summing to 74 s.", "BoltzTraP2, band interpolation and Boltzmann transport, 2 runs (8 atoms, 11 bands): 6 s (213 irreducible k-points) and 7 s (98 irreducible k-points) on 4 vCPUs (Intel Xeon).", "Together these used 21 vCPU-minutes."]}}